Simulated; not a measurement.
{"formula": "LiAsSe2", "space_group": "Cc", "property": "point defect", "of": {"defect": "Sn on As's site"}, "method": {"name": "HSE06 supercell at one k-point, with the atoms held where r²SCAN left them after a search in PBEsol, and corrected for its size", "program": "VASP 6.6.1, with our DFT code for the band gap and the permittivities, and pydefect 0.10.1 for the correction"}, "notes": ["Charges from +1 to −1 were calculated, in a supercell of 48 atoms whose images lie 10.7 Å apart. There, at one mean-value k-point, away from Γ, VASP relaxed nine defect structures with PBEsol, and then, with r²SCAN, the best at each charge that the defect held. A relaxation stops, often at its first step in the second functional, once it is predicted to gain under 4 meV more in the first or 8 meV in the second, and that gain is counted. One that runs out of steps may have up to 50 meV left. The size correction (after Kumagai and Oba) uses a static permittivity of 10.9 to 18.7 by axis.", "Only the nearest neighbours are listed, so longer bonds may be left out."], "caution": "The crystal's structure or ground state is in some doubt; see the notes after the results.", "structure": {"cell": {"a": 12.48, "b": 5.612, "c": 5.637, "beta": 112.72}, "sites": [["Li", "4a", 0, 0.2323, 0], ["As", "4a", 0.2155, 0.283, 0.6711], ["Se", "4a", 0.0136, 0.2634, 0.5193], ["Se", "4a", 0.2574, 0.2869, 0.2768]], "relaxed_in": "r²SCAN", "starting_structure": "a measured one from the Crystallography Open Database"}, "values": {"host_band_gap_eV": 1.28, "stable_charges": [0, -1], "transition_levels": [{"charges": "0/-1", "above_valence_band_eV": 0.75, "below_conduction_band_eV": 0.53}]}, "ground_state": {"method": "r²SCAN", "program": "our DFT code", "energy_above_hull_meV_per_atom": 0, "magnetic_order": "none"}, "notes_on_the_results": {"notes": ["VASP then ran HSE06 on two of the defect's structures and on the perfect cell, with the atoms held. Those are the states that were stable in r²SCAN or might become so, and the hybrid hasn't tested any other charge. The valence-band top is the perfect cell's highest level, moved by r²SCAN's step from its k-point to the true top, and the gap of 1.3 eV is HSE06's by our DFT code.", "As the Fermi level rises through the gap, the defect's charge goes from 0 to −1. (0/−1) lies 0.75 eV above the valence-band top and 0.53 eV below the conduction-band bottom. No positive state was found to be stable in the gap.", "Counting from the valence-band top, the study from r²SCAN's energies, in the same gap, has (0/−1) at 0.70 eV.", "At a charge of −1, it has 5 Se at 2.57 to 3.07 Å, where As had 4 Se at 2.33 to 3.26 Å. At a charge of 0, with one unpaired electron and 40% of the atoms' spin on one Sn and one Se, it has 4 Se at 2.52 to 3.05 Å, where As had 3 Se at 2.33 to 2.49 Å.", "The remaining notes are on the crystal's structure and ground state.", "Learned potentials relaxed some other structures of this formula and put them higher, and DFT didn't calculate them, so one may still be lower.", "At its size, the gap in r²SCAN is typically 20 to 40% too narrow, by our tests, and can be under half the real one."], "on_the_method": {"known_error": "Twenty donors' levels were 0.13 eV from measured ones on average, but the eight deeper than 0.1 eV were 0.3 off and the worst 1.2."}}, "run_times": {"this_property": ["Our DFT code, r²SCAN single point (8 atoms, 48 k-points): 11 s on 4 vCPUs (AMD EPYC).", "Our DFT code, HSE06 single point with band energies (8 atoms, 100 k-points, bands at 3 k-points): 2.2 min on 16 vCPUs (AMD EPYC).", "Our DFT code, r²SCAN single point with band energies (8 atoms, 5×5×5 k-mesh, bands at 4 k-points): 14 s on 4 vCPUs (AMD EPYC).", "Our DFT code, r²SCAN DFPT Γ-point phonons, permittivity and Born charges with their ground state (8 atoms, 128 k-points, 432-point k-mesh for the density and further k-points of its own for the field's response): 2.6 min on 16 vCPUs (AMD EPYC).", "pydefect, finite-size charge corrections, 10 runs: 2 to 4 s each on 4 vCPUs (AMD EPYC), summing to 36 s.", "Its runs, timed or not, include those on the perfect crystal, and the semilocal search for the defect's structures."]}}